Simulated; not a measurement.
{"material": "amorphous Ge₄₀As₁₃S₃₁Te₁₆", "nominal_atomic_percent": {"As": 13.0, "Ge": 40.0, "S": 31.0, "Te": 16.0}, "how_its_cells_were_made": "A learned potential (a NEP) cooled 6 melts of about 100 atoms (starting temperature 1200 K) at 0.7 K/ps, under 0.3 GPa, and another, PET-MAD, annealed them. VASP, in r²SCAN+rVV10 without spin, then relaxed each glass's atoms and volume at 0 K. The melts were cooled under a load, which was chosen to bring six trial glasses near their measured densities. So fast a quench leaves more disorder than a real glass has, and the composition may really crystallise or unmix.", "cell": "Number 3 of 6. One cell's values scatter about the glass's.", "atoms_in_the_cell": {"As": 12, "Ge": 39, "S": 30, "Te": 16}, "structure": {"method": "A learned potential's quench, last relaxed in r²SCAN+rVV10 by our DFT code.", "cubic_cell_side_angstrom": 13.69, "positions_angstrom": {"As": [[0.44, 9.11, 0.69], [7.82, 2.37, 9.15], [7.48, 6.61, 9.96], [5.57, 8.32, 4.92], [9.29, 3.62, 10.72], [7.76, 8.48, 0.19], [9.17, 10.55, 0.06], [9.48, 5.45, 9.1], [7.28, 4.8, 11.68], [3.13, 11.11, 3.44], [5.85, 3.5, 10.12], [5.16, 8.34, 7.34]], "Ge": [[8.78, 7.86, 11.68], [9.42, 13.04, 2.89], [3.42, 8.56, 11.0], [8.88, 4.03, 7.06], [7.68, 11.63, 7.29], [2.63, 13.4, 4.28], [7.48, 12.43, 0.08], [6.25, 12.51, 9.63], [12.08, 2.48, 13.54], [6.39, 5.98, 4.91], [1.29, 11.16, 1.77], [1.62, 5.43, 1.55], [11.99, 2.18, 5.42], [8.82, 6.2, 4.13], [12.81, 4.36, 7.96], [12.83, 9.61, 12.21], [0.61, 9.03, 9.08], [3.07, 13.67, 6.73], [11.84, 12.64, 9.89], [0.68, 1.17, 10.91], [2.94, 2.36, 0.39], [11.76, 13.44, 6.26], [5.76, 9.63, 13.02], [5.51, 1.6, 11.66], [11.59, 6.66, 9.94], [5.51, 2.05, 4.85], [4.01, 6.05, 7.52], [12.74, 6.79, 7.03], [11.94, 6.22, 2.18], [0.52, 13.13, 12.68], [13.26, 12.61, 2.73], [11.62, 9.13, 6.68], [7.83, 9.3, 5.08], [3.4, 10.01, 7.08], [2.19, 6.16, 4.73], [10.09, 3.05, 2.18], [12.72, 4.73, 4.13], [1.28, 0.65, 8.44], [4.73, 6.35, 1.88]], "S": [[0.66, 0.65, 3.65], [2.27, 12.48, 0.2], [12.26, 2.75, 2.24], [2.48, 7.26, 2.57], [9.61, 5.39, 2.06], [10.25, 5.77, 5.7], [0.06, 11.56, 11.14], [3.78, 8.64, 13.28], [11.1, 2.9, 7.53], [7.65, 0.25, 1.7], [9.73, 2.65, 0.04], [0.8, 8.24, 11.15], [4.55, 1.65, 6.89], [12.14, 1.16, 10.63], [3.45, 4.86, 0.43], [13.32, 12.82, 7.88], [4.53, 11.94, 6.96], [4.27, 0.9, 3.33], [2.22, 10.59, 8.92], [1.19, 7.38, 7.77], [5.08, 4.75, 3.58], [12.75, 4.65, 10.16], [13.57, 6.86, 4.87], [6.28, 5.13, 6.93], [5.19, 1.89, 0.12], [1.35, 4.19, 3.42], [5.46, 11.54, 0.41], [10.63, 6.69, 12.12], [12.23, 9.81, 8.8], [9.07, 8.35, 3.5]], "Te": [[1.21, 3.0, 7.19], [2.07, 3.2, 11.55], [11.84, 8.89, 1.91], [7.4, 11.75, 4.33], [8.96, 9.08, 7.51], [4.02, 6.08, 10.27], [13.26, 5.59, 13.66], [9.4, 10.42, 11.09], [5.91, 9.88, 10.4], [3.98, 13.54, 10.53], [7.83, 0.16, 11.49], [9.51, 13.51, 7.67], [9.29, 1.82, 4.4], [12.0, 13.23, 0.44], [1.72, 9.71, 5.14], [11.83, 11.39, 4.6]]}}, "density": {"method": "The volume that VASP's r²SCAN+rVV10 gave after the learned potential's quench.", "known_error": "It was about 4% under the measured density in 32 chalcogenide glasses and films.", "g_per_cm3": 4.36}, "thermal_conductivity": {"method": "Calculated by the harmonic theory of Allen and Feldman, in r²SCAN+rVV10 without spin, by our plane-wave PAW DFT code. That relaxed the cell's atoms again at its volume, to 0.003 eV/Å, and found its force constants by perturbation theory, at 300 eV and Γ. They were interpolated to 4×4×4 wavevectors. The long-ranged forces of the Born charges are left out in this cell, where the filled and empty levels at that k-point, which may be a defect's, lie within 0.5 eV, and the levels there are smeared by 0.05 eV. A mode's diffusivity sums its couplings to the others by the heat flux, and we gave that sum's delta function a Gaussian's standard deviation of 0.49 meV, which is four spacings of the lower half of the modes. The modes have Bose–Einstein statistics, and the structure is frozen at every temperature. Anharmonicity, the long free paths of sound waves, any electrons' heat and a film's interfaces are left out.", "known_error": "It usually reads low, and it failed its check on changes. For about 35 chalcogenide glasses and films at room temperature, it gave a median of about 0.75 of the measured value, and 0.6 to 1.15 for eight in ten. Most bulk selenides read about 0.7, as did Ge₂Sb₂Te₅, the best-measured film, while one laboratory's films and two Te-rich glasses mostly read high. It followed the changes among bulk Ge–Ga–Se glasses, but among like tellurides it did worse than assuming none. Other temperatures are unchecked, and many such glasses soften or crystallise below 600 K.", "at_300_k_w_per_m_k": 0.186, "along_x_y_and_z_at_300_k_w_per_m_k": [0.167, 0.205, 0.186], "by_temperature_w_per_m_k": {"100 K": 0.164, "150 K": 0.176, "200 K": 0.182, "250 K": 0.184, "300 K": 0.186, "400 K": 0.187, "500 K": 0.188, "600 K": 0.189}}, "run_times": ["r²SCAN+rVV10 relaxation, perturbation theory and Allen–Feldman sums in our DFT code (97 atoms): 648 s on 16 vCPUs (AMD EPYC)."]}